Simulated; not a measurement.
{"series": "Hf0.5Zr0.5O2 with 1 X on cation sites and 2 Ta on cation sites, in a cell of 32 formula units, stress-free", "what_changes": "the element X", "about": "These values are gathered from the members' own records, and the series may have further members that aren't given here. A pair of members is compared in the methods that have both. The methods disagree on it if two put it in opposite orders, each by more than any stated margin, and it's otherwise too close to tell if one is within that margin. Signs are counted likewise. A percentage is null where the mean size is within the margin. Agreement between methods doesn't show that they're right.", "quantities": [{"quantity": "the monoclinic (P2₁/c) phase's energy over the polar phase's, in meV per formula unit", "methods_and_checks": ["DFT, from structures that the learned potential PET-MAD proposed. Each semilocal functional has its own relaxations, and any other method is a single point on those of r²SCAN+rVV10. The nearest checks against measurements follow, for r²SCAN+rVV10. The tetragonal phase's energy over the monoclinic's at 0 K, against the heats of that change in hot HfO2 and ZrO2: 28% too high on 2 values (mark 30%); the change is 98% off. This missed our marks. Whether the dopants with which one lab found a high remanent polarisation (Y, La, Sr, Ba, Nd, Sm and Er) favour polar over monoclinic HfO2, at 6.25%, more than those with a low one (Al, Ga, In, Mg, Co and Ni): 42 of 42 pairs go the right way. This met our marks. The order within either group wasn't tested. Which way HfO2's phases move with more Y, Sr, Ba, Mg or Ce, against experiment: 5 of 6 go the right way. This met our marks. The wrong one is Mg's."], "members": [{"member": "Mg", "r²SCAN+rVV10": -38.2, "r²SCAN": -54.6, "PBEsol": -55.3, "LDA": -43.1, "HSE06": -64.6}, {"member": "Ca", "r²SCAN+rVV10": -36.6, "r²SCAN": -52.8, "PBEsol": -54.0, "LDA": -41.9, "HSE06": -62.6}, {"member": "Sr", "r²SCAN+rVV10": -33.7, "r²SCAN": -49.5, "PBEsol": -50.9, "LDA": -38.9, "HSE06": -59.3}, {"member": "Ba", "r²SCAN+rVV10": -32.0, "r²SCAN": -46.9, "PBEsol": -48.3, "LDA": -37.1, "HSE06": -56.0}], "agreement": {"margin": 2.0, "all methods": {"on_each_member's_sign": {"agree": 4, "disagree": 0}, "on_each_pair's_order": {"agree": 4, "disagree": 0, "too_close_to_tell": 2}}, "r²SCAN against r²SCAN+rVV10": {"on_each_member's_sign": {"agree": 4, "disagree": 0}, "on_each_pair's_order": {"agree": 4, "disagree": 0, "too_close_to_tell": 2}, "mean_difference": -15.8, "mean_absolute_difference_as_percent_of_the_mean_size": 45.1, "mean_absolute_difference_in_changes_between_members_as_percent_of_their_mean_size": 22.8}, "PBEsol against r²SCAN+rVV10": {"on_each_member's_sign": {"agree": 4, "disagree": 0}, "on_each_pair's_order": {"agree": 4, "disagree": 0, "too_close_to_tell": 2}, "mean_difference": -17.0, "mean_absolute_difference_as_percent_of_the_mean_size": 48.4, "mean_absolute_difference_in_changes_between_members_as_percent_of_their_mean_size": 15.8}, "LDA against r²SCAN+rVV10": {"on_each_member's_sign": {"agree": 4, "disagree": 0}, "on_each_pair's_order": {"agree": 4, "disagree": 0, "too_close_to_tell": 2}, "mean_difference": -5.12, "mean_absolute_difference_as_percent_of_the_mean_size": 14.6, "mean_absolute_difference_in_changes_between_members_as_percent_of_their_mean_size": 6.0}, "HSE06 against r²SCAN+rVV10": {"on_each_member's_sign": {"agree": 4, "disagree": 0}, "on_each_pair's_order": {"agree": 4, "disagree": 0, "too_close_to_tell": 2}, "mean_difference": -25.5, "mean_absolute_difference_as_percent_of_the_mean_size": 72.6, "mean_absolute_difference_in_changes_between_members_as_percent_of_their_mean_size": 35.3}}}, {"quantity": "the tetragonal (P4₂/nmc) phase's energy over the polar phase's, in meV per formula unit", "methods_and_checks": ["DFT, from structures that the learned potential PET-MAD proposed. Each semilocal functional has its own relaxations, and any other method is a single point on those of r²SCAN+rVV10. The nearest checks against measurements follow, for r²SCAN+rVV10. The tetragonal phase's energy over the monoclinic's at 0 K, against the heats of that change in hot HfO2 and ZrO2: 28% too high on 2 values (mark 30%); the change is 98% off. This missed our marks. Whether the dopants with which one lab found a high remanent polarisation (Y, La, Sr, Ba, Nd, Sm and Er) favour polar over monoclinic HfO2, at 6.25%, more than those with a low one (Al, Ga, In, Mg, Co and Ni): 42 of 42 pairs go the right way. This met our marks. The order within either group wasn't tested. Which way HfO2's phases move with more Y, Sr, Ba, Mg or Ce, against experiment: 5 of 6 go the right way. This met our marks. The wrong one is Mg's."], "members": [{"member": "Mg", "note": "Its own record lists a doubt. The cell that is listed as tetragonal is so only on average. It has distorted with the cell's own period, and only 62% of the Hf and Zr that could have eight bonds keep them. An undistorted tetragonal phase would lie higher.", "r²SCAN+rVV10": 47.6, "r²SCAN": 46.9, "PBEsol": 44.2, "LDA": 38.8, "HSE06": 44.8}, {"member": "Ca", "note": "Its own record lists a doubt. The cell that is listed as tetragonal is so only on average. It has distorted with the cell's own period, and only 41% of the Hf and Zr that could have eight bonds keep them. An undistorted tetragonal phase would lie higher.", "r²SCAN+rVV10": 40.4, "r²SCAN": 41.2, "PBEsol": 38.4, "LDA": 32.2, "HSE06": 39.7}, {"member": "Sr", "note": "Its own record lists a doubt. The cell that is listed as tetragonal is so only on average. It has distorted with the cell's own period, and only 41% of the Hf and Zr that could have eight bonds keep them. An undistorted tetragonal phase would lie higher.", "r²SCAN+rVV10": 34.0, "r²SCAN": 35.0, "PBEsol": 32.6, "LDA": 26.3, "HSE06": 33.7}, {"member": "Ba", "note": "Its own record lists a doubt. The cell that is listed as tetragonal is so only on average. It has distorted with the cell's own period, and only 52% of the Hf and Zr that could have eight bonds keep them. An undistorted tetragonal phase would lie higher.", "r²SCAN+rVV10": 34.9, "r²SCAN": 29.5, "PBEsol": 33.1, "LDA": 25.9, "HSE06": 28.5}], "agreement": {"margin": 2.0, "all methods": {"on_each_member's_sign": {"agree": 4, "disagree": 0}, "on_each_pair's_order": {"agree": 5, "disagree": 0, "too_close_to_tell": 1}}, "r²SCAN against r²SCAN+rVV10": {"on_each_member's_sign": {"agree": 4, "disagree": 0}, "on_each_pair's_order": {"agree": 5, "disagree": 0, "too_close_to_tell": 1}, "mean_difference": -1.07, "mean_absolute_difference_as_percent_of_the_mean_size": 5.0, "mean_absolute_difference_in_changes_between_members_as_percent_of_their_mean_size": 44.7}, "PBEsol against r²SCAN+rVV10": {"on_each_member's_sign": {"agree": 4, "disagree": 0}, "on_each_pair's_order": {"agree": 5, "disagree": 0, "too_close_to_tell": 1}, "mean_difference": -2.15, "mean_absolute_difference_as_percent_of_the_mean_size": 5.5, "mean_absolute_difference_in_changes_between_members_as_percent_of_their_mean_size": 13.4}, "LDA against r²SCAN+rVV10": {"on_each_member's_sign": {"agree": 4, "disagree": 0}, "on_each_pair's_order": {"agree": 5, "disagree": 0, "too_close_to_tell": 1}, "mean_difference": -8.43, "mean_absolute_difference_as_percent_of_the_mean_size": 21.5, "mean_absolute_difference_in_changes_between_members_as_percent_of_their_mean_size": 9.7}, "HSE06 against r²SCAN+rVV10": {"on_each_member's_sign": {"agree": 4, "disagree": 0}, "on_each_pair's_order": {"agree": 5, "disagree": 0, "too_close_to_tell": 1}, "mean_difference": -2.55, "mean_absolute_difference_as_percent_of_the_mean_size": 6.5, "mean_absolute_difference_in_changes_between_members_as_percent_of_their_mean_size": 44.1}}}, {"quantity": "the polar phase's gap, in eV", "methods_and_checks": ["DFT, from structures that the learned potential PET-MAD proposed. Each semilocal functional has its own relaxations, and any other method is a single point on those of r²SCAN+rVV10. The gap counts a defect's level. The nearest checks against measurements follow. The HSE06 gap, against a film of Hf0.5Zr0.5O2: 6% too high on 1 value (mark 10%). This met our marks."], "members": [{"member": "Mg", "r²SCAN+rVV10": 4.16, "r²SCAN": 4.17, "PBEsol": 3.66, "LDA": 3.65, "HSE06": 5.29}, {"member": "Ca", "r²SCAN+rVV10": 4.16, "r²SCAN": 4.17, "PBEsol": 3.66, "LDA": 3.65, "HSE06": 5.29}, {"member": "Sr", "r²SCAN+rVV10": 4.11, "r²SCAN": 4.13, "PBEsol": 3.62, "LDA": 3.61, "HSE06": 5.25}, {"member": "Ba", "r²SCAN+rVV10": 3.85, "r²SCAN": 3.89, "PBEsol": 3.38, "LDA": 3.32, "HSE06": 4.97}], "agreement": {"margin": 0.03, "all methods": {"on_each_member's_sign": {"agree": 4, "disagree": 0}, "on_each_pair's_order": {"agree": 5, "disagree": 0, "too_close_to_tell": 1}}, "r²SCAN against r²SCAN+rVV10": {"on_each_member's_sign": {"agree": 4, "disagree": 0}, "on_each_pair's_order": {"agree": 5, "disagree": 0, "too_close_to_tell": 1}, "mean_difference": 0.02, "mean_absolute_difference_as_percent_of_the_mean_size": 0.5, "mean_absolute_difference_in_changes_between_members_as_percent_of_their_mean_size": 10.2}, "PBEsol against r²SCAN+rVV10": {"on_each_member's_sign": {"agree": 4, "disagree": 0}, "on_each_pair's_order": {"agree": 5, "disagree": 0, "too_close_to_tell": 1}, "mean_difference": -0.49, "mean_absolute_difference_as_percent_of_the_mean_size": 12.0, "mean_absolute_difference_in_changes_between_members_as_percent_of_their_mean_size": 10.2}, "LDA against r²SCAN+rVV10": {"on_each_member's_sign": {"agree": 4, "disagree": 0}, "on_each_pair's_order": {"agree": 5, "disagree": 0, "too_close_to_tell": 1}, "mean_difference": -0.513, "mean_absolute_difference_as_percent_of_the_mean_size": 12.6, "mean_absolute_difference_in_changes_between_members_as_percent_of_their_mean_size": 9.2}, "HSE06 against r²SCAN+rVV10": {"on_each_member's_sign": {"agree": 4, "disagree": 0}, "on_each_pair's_order": {"agree": 5, "disagree": 0, "too_close_to_tell": 1}, "mean_difference": 1.13, "mean_absolute_difference_as_percent_of_the_mean_size": 27.8, "mean_absolute_difference_in_changes_between_members_as_percent_of_their_mean_size": 6.1}}}, {"quantity": "the barrier to uniform reversal by the tetragonal structure, in meV per formula unit", "methods_and_checks": ["DFT, from structures that the learned potential PET-MAD proposed. Each semilocal functional has its own relaxations, and any other method is a single point on those of r²SCAN+rVV10. A barrier is its top over the starting state, so it leaves out the larger climb from any lower structure on the way. Barriers have no measured values. The nearest checks against measurements follow, for r²SCAN+rVV10. The steepest slope of a uniform reversal's energy against its polarisation, on the route where it's least, against the coercive fields along c of (111) HfO2 films with Ce, Y or Zr: 7.7 times as large on 5 values (mark 50%). This missed our marks. Films switch by nuclei and moving walls."], "members": [{"member": "Mg", "r²SCAN+rVV10": 58.4, "r²SCAN": 56.7, "PBEsol": 60.0, "LDA": 53.5, "HSE06": 53.6}, {"member": "Ca", "r²SCAN+rVV10": 55.7, "r²SCAN": 54.0, "PBEsol": 53.4, "LDA": 51.6, "HSE06": 52.2}, {"member": "Sr", "r²SCAN+rVV10": 52.6, "r²SCAN": 50.8, "PBEsol": 50.3, "LDA": 48.2, "HSE06": 48.9}, {"member": "Ba", "note": "Its own record lists a doubt. In r²SCAN the band by the tetragonal structure turns sharply at its highest image, which thus wasn't climbing when the band ended. So that barrier is only that image's height, and may be no saddle's.", "r²SCAN+rVV10": 53.3, "r²SCAN": 52.5, "PBEsol": 50.5, "LDA": 49.5, "HSE06": 48.5}], "agreement": {"margin": 2.0, "all methods": {"on_each_member's_sign": {"agree": 4, "disagree": 0}, "on_each_pair's_order": {"agree": 3, "disagree": 0, "too_close_to_tell": 3}}, "r²SCAN against r²SCAN+rVV10": {"on_each_member's_sign": {"agree": 4, "disagree": 0}, "on_each_pair's_order": {"agree": 4, "disagree": 0, "too_close_to_tell": 2}, "mean_difference": -1.5, "mean_absolute_difference_as_percent_of_the_mean_size": 2.7, "mean_absolute_difference_in_changes_between_members_as_percent_of_their_mean_size": 15.2}, "PBEsol against r²SCAN+rVV10": {"on_each_member's_sign": {"agree": 4, "disagree": 0}, "on_each_pair's_order": {"agree": 5, "disagree": 0, "too_close_to_tell": 1}, "mean_difference": -1.45, "mean_absolute_difference_as_percent_of_the_mean_size": 4.1, "mean_absolute_difference_in_changes_between_members_as_percent_of_their_mean_size": 66.7}, "LDA against r²SCAN+rVV10": {"on_each_member's_sign": {"agree": 4, "disagree": 0}, "on_each_pair's_order": {"agree": 4, "disagree": 0, "too_close_to_tell": 2}, "mean_difference": -4.3, "mean_absolute_difference_as_percent_of_the_mean_size": 7.8, "mean_absolute_difference_in_changes_between_members_as_percent_of_their_mean_size": 18.2}, "HSE06 against r²SCAN+rVV10": {"on_each_member's_sign": {"agree": 4, "disagree": 0}, "on_each_pair's_order": {"agree": 4, "disagree": 0, "too_close_to_tell": 2}, "mean_difference": -4.2, "mean_absolute_difference_as_percent_of_the_mean_size": 7.6, "mean_absolute_difference_in_changes_between_members_as_percent_of_their_mean_size": 25.3}}}, {"quantity": "the barrier to uniform reversal across the cation planes, in meV per formula unit", "methods_and_checks": ["DFT, from structures that the learned potential PET-MAD proposed. Each semilocal functional has its own relaxations, and any other method is a single point on those of r²SCAN+rVV10. A barrier is its top over the starting state, so it leaves out the larger climb from any lower structure on the way. Barriers have no measured values. The nearest checks against measurements follow, for r²SCAN+rVV10. The steepest slope of a uniform reversal's energy against its polarisation, on the route where it's least, against the coercive fields along c of (111) HfO2 films with Ce, Y or Zr: 7.7 times as large on 5 values (mark 50%). This missed our marks. Films switch by nuclei and moving walls."], "members": [{"member": "Mg", "r²SCAN+rVV10": 144.3, "r²SCAN": 156.9, "PBEsol": 147.7, "LDA": 144.4, "HSE06": 175.7}, {"member": "Ca", "r²SCAN+rVV10": 144.6, "r²SCAN": 156.6, "PBEsol": 146.8, "LDA": 144.2, "HSE06": 175.5}, {"member": "Sr", "r²SCAN+rVV10": 139.8, "r²SCAN": 151.3, "PBEsol": 140.9, "LDA": 138.5, "HSE06": 169.6}, {"member": "Ba", "r²SCAN+rVV10": 130.5, "r²SCAN": 140.9, "PBEsol": 130.7, "LDA": 128.7, "HSE06": 158.0}], "agreement": {"margin": 2.0, "all methods": {"on_each_member's_sign": {"agree": 4, "disagree": 0}, "on_each_pair's_order": {"agree": 5, "disagree": 0, "too_close_to_tell": 1}}, "r²SCAN against r²SCAN+rVV10": {"on_each_member's_sign": {"agree": 4, "disagree": 0}, "on_each_pair's_order": {"agree": 5, "disagree": 0, "too_close_to_tell": 1}, "mean_difference": 11.6, "mean_absolute_difference_as_percent_of_the_mean_size": 8.3, "mean_absolute_difference_in_changes_between_members_as_percent_of_their_mean_size": 15.2}, "PBEsol against r²SCAN+rVV10": {"on_each_member's_sign": {"agree": 4, "disagree": 0}, "on_each_pair's_order": {"agree": 5, "disagree": 0, "too_close_to_tell": 1}, "mean_difference": 1.72, "mean_absolute_difference_as_percent_of_the_mean_size": 1.2, "mean_absolute_difference_in_changes_between_members_as_percent_of_their_mean_size": 22.9}, "LDA against r²SCAN+rVV10": {"on_each_member's_sign": {"agree": 4, "disagree": 0}, "on_each_pair's_order": {"agree": 5, "disagree": 0, "too_close_to_tell": 1}, "mean_difference": -0.85, "mean_absolute_difference_as_percent_of_the_mean_size": 0.6, "mean_absolute_difference_in_changes_between_members_as_percent_of_their_mean_size": 14.1}, "HSE06 against r²SCAN+rVV10": {"on_each_member's_sign": {"agree": 4, "disagree": 0}, "on_each_pair's_order": {"agree": 5, "disagree": 0, "too_close_to_tell": 1}, "mean_difference": 29.9, "mean_absolute_difference_as_percent_of_the_mean_size": 21.4, "mean_absolute_difference_in_changes_between_members_as_percent_of_their_mean_size": 27.4}}}, {"quantity": "the barrier on the lowest free path found, in meV per formula unit", "methods_and_checks": ["DFT, from structures that the learned potential PET-MAD proposed. Each semilocal functional has its own relaxations, and any other method is a single point on those of r²SCAN+rVV10. A barrier is its top over the starting state, so it leaves out the larger climb from any lower structure on the way. On a free path the rows of atoms needn't reverse in step, so its barrier depends on the cell's size. The main method is r²SCAN+rVV10. The other methods have only the saddle that is highest in the main one. Barriers have no measured values. The nearest checks against measurements follow, for r²SCAN+rVV10. The steepest slope of a uniform reversal's energy against its polarisation, on the route where it's least, against the coercive fields along c of (111) HfO2 films with Ce, Y or Zr: 7.7 times as large on 5 values (mark 50%). This missed our marks. Films switch by nuclei and moving walls."], "members": [{"member": "Mg", "r²SCAN+rVV10": 49.6, "r²SCAN": 54.3, "PBEsol": 49.8, "LDA": 49.3}, {"member": "Ca", "r²SCAN+rVV10": 51.1, "r²SCAN": 55.4, "PBEsol": 51.0, "LDA": 50.8}, {"member": "Sr", "r²SCAN+rVV10": 47.7, "r²SCAN": 44.4, "PBEsol": 45.6, "LDA": 42.2, "HSE06": 44.0}, {"member": "Ba", "note": "Its own record lists a doubt. r²SCAN+rVV10 found no saddle near the free path's top, which was only relaxed across PET-MAD's path, and wasn't relaxed in other functionals. The free path's top lies at 1.40 eV a cell in PET-MAD and 1.13 in r²SCAN+rVV10, where an atom has moved 0.67 Å from the path. So the search is a poor guide here, and it wasn't tested that this saddle still joins the two states.", "r²SCAN+rVV10": 35.3, "HSE06": 32.8}]}, {"quantity": "the polarisation that reverses by the tetragonal structure, in μC/cm²", "methods_and_checks": ["DFT, from structures that the learned potential PET-MAD proposed. Each semilocal functional has its own relaxations, and any other method is a single point on those of r²SCAN+rVV10. The nearest checks against measurements follow, for r²SCAN+rVV10. The polarisation by the tetragonal route, against spontaneous ones inferred from Y-doped HfO2 films: 12% off on 3 values (mark 20%). This met our marks. That polarisation, against √3 times the remanent one of (111) HfO2 films with Ce, Y or Zr: 2.1 times as large on 5 values (mark 20%); the changes are 46% off; 2 of 2 go the right way. This missed our marks. A remanent value counts only the part of a film that is polar and switches."], "members": [{"member": "Mg", "r²SCAN+rVV10": 53.7, "r²SCAN": 51.6, "PBEsol": 54.3, "LDA": 56.7}, {"member": "Ca", "r²SCAN+rVV10": 54.0, "r²SCAN": 52.0, "PBEsol": 54.6, "LDA": 57.0}, {"member": "Sr", "r²SCAN+rVV10": 53.8, "r²SCAN": 51.7, "PBEsol": 54.3, "LDA": 56.8}, {"member": "Ba", "r²SCAN+rVV10": 54.0, "r²SCAN": 51.6, "PBEsol": 54.4, "LDA": 57.0}], "agreement": {"margin": 0.3, "all methods": {"on_each_member's_sign": {"agree": 4, "disagree": 0}, "on_each_pair's_order": {"agree": 0, "disagree": 0, "too_close_to_tell": 6}}, "r²SCAN against r²SCAN+rVV10": {"on_each_member's_sign": {"agree": 4, "disagree": 0}, "on_each_pair's_order": {"agree": 0, "disagree": 0, "too_close_to_tell": 6}, "mean_difference": -2.15, "mean_absolute_difference_as_percent_of_the_mean_size": 4.0, "mean_absolute_difference_in_changes_between_members_as_percent_of_their_mean_size": null}, "PBEsol against r²SCAN+rVV10": {"on_each_member's_sign": {"agree": 4, "disagree": 0}, "on_each_pair's_order": {"agree": 0, "disagree": 0, "too_close_to_tell": 6}, "mean_difference": 0.525, "mean_absolute_difference_as_percent_of_the_mean_size": 1.0, "mean_absolute_difference_in_changes_between_members_as_percent_of_their_mean_size": null}, "LDA against r²SCAN+rVV10": {"on_each_member's_sign": {"agree": 4, "disagree": 0}, "on_each_pair's_order": {"agree": 0, "disagree": 0, "too_close_to_tell": 6}, "mean_difference": 3.0, "mean_absolute_difference_as_percent_of_the_mean_size": 5.6, "mean_absolute_difference_in_changes_between_members_as_percent_of_their_mean_size": null}}}, {"quantity": "the polarisation that reverses across the cation planes, in μC/cm²", "methods_and_checks": ["DFT, from structures that the learned potential PET-MAD proposed. Each semilocal functional has its own relaxations, and any other method is a single point on those of r²SCAN+rVV10. The nearest checks against measurements follow, for r²SCAN+rVV10. The polarisation by the tetragonal route, against spontaneous ones inferred from Y-doped HfO2 films: 12% off on 3 values (mark 20%). This met our marks. That polarisation, against √3 times the remanent one of (111) HfO2 films with Ce, Y or Zr: 2.1 times as large on 5 values (mark 20%); the changes are 46% off; 2 of 2 go the right way. This missed our marks. A remanent value counts only the part of a film that is polar and switches."], "members": [{"member": "Mg", "r²SCAN+rVV10": 68.1, "r²SCAN": 69.5, "PBEsol": 67.7, "LDA": 67.3}, {"member": "Ca", "r²SCAN+rVV10": 67.1, "r²SCAN": 68.5, "PBEsol": 66.9, "LDA": 66.5}, {"member": "Sr", "r²SCAN+rVV10": 66.9, "r²SCAN": 68.4, "PBEsol": 66.8, "LDA": 66.3}, {"member": "Ba", "r²SCAN+rVV10": 66.5, "r²SCAN": 68.2, "PBEsol": 66.5, "LDA": 65.9}], "agreement": {"margin": 0.3, "all methods": {"on_each_member's_sign": {"agree": 4, "disagree": 0}, "on_each_pair's_order": {"agree": 3, "disagree": 0, "too_close_to_tell": 3}}, "r²SCAN against r²SCAN+rVV10": {"on_each_member's_sign": {"agree": 4, "disagree": 0}, "on_each_pair's_order": {"agree": 3, "disagree": 0, "too_close_to_tell": 3}, "mean_difference": 1.5, "mean_absolute_difference_as_percent_of_the_mean_size": 2.2, "mean_absolute_difference_in_changes_between_members_as_percent_of_their_mean_size": 20.0}, "PBEsol against r²SCAN+rVV10": {"on_each_member's_sign": {"agree": 4, "disagree": 0}, "on_each_pair's_order": {"agree": 4, "disagree": 0, "too_close_to_tell": 2}, "mean_difference": -0.175, "mean_absolute_difference_as_percent_of_the_mean_size": 0.3, "mean_absolute_difference_in_changes_between_members_as_percent_of_their_mean_size": 26.0}, "LDA against r²SCAN+rVV10": {"on_each_member's_sign": {"agree": 4, "disagree": 0}, "on_each_pair's_order": {"agree": 5, "disagree": 0, "too_close_to_tell": 1}, "mean_difference": -0.65, "mean_absolute_difference_as_percent_of_the_mean_size": 1.0, "mean_absolute_difference_in_changes_between_members_as_percent_of_their_mean_size": 12.0}}}]}